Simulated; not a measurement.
{"formula": "Rh4Ge3P", "space_group": "Pm", "property": "optical response and colour of a metal", "method": {"name": "r²SCAN", "program": "dft", "known_error": "In our tests on 21 metals, its reflectance near 633 nm missed the measured one by 4 percentage points in the median, but by 19 to 28 in copper, TiN and AuAl₂, and in an earlier test by 38 in VN."}, "notes": ["The spectrum is that of independent particles, without local fields or spin–orbit coupling. The free electrons' damping isn't calculated, but taken as 0.1 eV. The transitions between bands are smeared by 0.1 eV, and their lifetimes, which would smooth peaks and dips, are left out.", "A reflectance is a flat surface's at normal incidence, and the colour is that of its mirror reflection in daylight. They and ε are means over polarisations. The film is free-standing and has that mean ε, and the sunlight is AM1.5G. The sphere is far smaller than the wavelength, and a value for a range is a mean over photon energy.", "The lowest plasmon is taken as the first energy at which ε₁ rises through zero with an ε₂ under 2, or under 5 if that zero is sharp. The strongest peak of energy loss can lie far higher. Over 8 eV ε₁ often grazes zero, so the plasmon can be many eV wide, and another zero could have counted. Its energy hasn't been tested against measurement."], "values": {"unscreened_plasma_energy_of_free_electrons_eV": 3.42, "least_unscreened_plasma_energy_over_polarisations_eV": 1.74, "polarisation_of_plasmon_and_onset": "in the direction in which the crystal conducts best", "lowest_plasmon_eV": 20.31, "interband_onset_eV": null, "reflectance_percent": {"450 nm": 49, "550 nm": 50, "633 nm": 50, "650 nm": 50}, "permittivity_at_633_nm": {"ε1": 15, "ε2": 21}, "interband_ε2": {"0.5 eV": 11, "0.75 eV": 9.0, "1 eV": 8.5, "1.25 eV": 9.8, "1.5 eV": 14, "2 eV": 21, "3 eV": 16, "5 eV": 12}, "colour_CIELAB": {"L*": 76, "a*": -1, "b*": 1, "C*": 2}, "sunlight_absorbed_by_an_opaque_piece_percent": 52, "daylight_through_a_10_nm_film_percent": 20, "width_of_hyperbolic_range_eV": 0.3, "absorption_of_a_small_sphere_in_water_um2_per_um3": {"400 to 700 nm": 10, "700 to 1350 nm": 3.6}, "mean_interband_ε2_from_800_to_2500_nm": 9.9}, "structure": {"cell": {"a": 5.566, "b": 3.391, "c": 6.27, "beta": 90.27}, "sites": [["Rh", "1a", 0, 0, 0], ["Rh", "1a", 0.4846, 0, 0.0809], ["Rh", "1b", 0.0033, 0.5, 0.6104], ["Rh", "1b", 0.4928, 0.5, 0.5053], ["Ge", "1a", 0.1813, 0, 0.3708], ["Ge", "1a", 0.6912, 0, 0.7239], ["Ge", "1b", 0.8064, 0.5, 0.23], ["P", "1b", 0.3072, 0.5, 0.8703]], "relaxed_in": "r²SCAN", "starting_structure": "a guess, made by putting other elements into another crystal's structure, and relaxing or resizing it with learned potentials"}, "ground_state": {"method": "r²SCAN", "program": "dft", "energy_above_hull_meV_per_atom": 15, "magnetic_order": "none"}, "notes_on_the_results": {"notes": ["The free electrons' plasma energy is 3.42 eV (5.1 along b, 2.5 nearly perpendicular to the ab plane and 1.7 at 6° from a). The plasmon is given for light polarised in the direction in which the crystal conducts best. That polarisation's ε₁ first rises through zero at 1.06 eV, but with an ε₂ of 9.8 that is too damped to count as a plasmon. The lowest zero that is sharp, or has little loss, is the plasmon at 20.31 eV.", "Up to 8 eV, the mean ε₂ of the transitions between bands has a local peak of 21 at 2.1 eV. For light polarised in the direction in which the crystal conducts best, the ε₂ of the transitions between bands is already over 1 at 0.3 eV, the lowest energy that is looked at, so no onset is given. A clear window, in which it stays under 1 just above the plasmon, is looked for only where the plasmon lies under 5 eV.", "At 633 nm, by axis, ε is 8.7 + 19i along b, 15 + 27i at 22° from c and 20 + 16i at 22° from a. Depending on the polarisation, the reflectance runs from 45 to 56%, a contrast of 10 points by the unrounded values.", "The absorption of a small sphere of it in water has no strong, clear peak between 0.5 and 5 eV, but rises to 37 μm² per μm³ by 5 eV. The sphere's plasmon needs ε₁ near −3.5 and a small ε₂.", "From 0.58 eV to 0.88 eV the crystal is hyperbolic: ε₁ is negative for one polarisation and positive for another, and in both larger in size than ε₂. The loss matters least at 0.76 eV, where ε is −22 + 12i along b and 13 + 7.3i at 16° from a. Its lower end is set by the positive ε₁, and just beyond it ε is 8.6 + 8.8i at 10° from a. Its upper end is set by the negative ε₁, and just beyond it ε is −10 + 11i along b.", "The remaining notes are on the crystal's structure and ground state.", "The crystal lies 15 meV per atom above another structure of this formula, one from our own calculations in space group Pmc2_1."]}, "run_times": {"this_property": ["r²SCAN single point with independent-particle optics (8 atoms, 504 k-points, 252-point k-mesh for the optics, 116 bands, k·p interpolation between the k-points): 2.2 min on 4 vCPUs (AMD EPYC)."]}}